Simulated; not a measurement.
{"formula": "Ti2VFe", "space_group": "P4/mmm", "property": "Bader charges", "method": {"name": "r²SCAN, with Bader's analysis of the density", "program": "our DFT code", "known_error": "In our tests on over 100 crystals, our DFT code's and VASP's mean charges of an element differed by 0.01 e in the median, and by about 0.3 e at most, in perchlorates, where our DFT code's match a calculation with all the electrons."}, "notes": ["A Bader charge is not an oxidation state: in a salt it's usually smaller, and in an alloy it also counts how the atoms share the space.", "Our own script averages the atoms' charges, and gives any maximum of the density on a bond between two like atoms of a non-metal or metalloid to those atoms.", "Electrons between the atoms, as in an electride, count as an atom's unless the density has a maximum there.", "The remaining notes are on the crystal's structure and ground state.", "r²SCAN puts the magnetic metals Cr, Fe and Co too low in energy beside many of their compounds, so one that has been made can seem unstable, most of all where that element is among its competing phases.", "r²SCAN can give a metal moments that are too large, or that the real one lacks, and can choose the wrong order."], "structure": {"cell": {"a": 3.03, "c": 6.236}, "sites": [["Ti", "2g", 0, 0, 0.2675], ["V", "1c", 0.5, 0.5, 0], ["Fe", "1d", 0.5, 0.5, 0.5]], "relaxed_in": "r²SCAN", "starting_structure": "a calculated one from the Alexandria database"}, "values": {"mean_charges_e": {"Ti": 1.06, "V": -0.55, "Fe": -1.58}, "mean_basin_volumes_Å3": {"Ti": 11.0, "V": 17.1, "Fe": 18.2}}, "ground_state": {"method": "r²SCAN", "program": "our DFT code", "energy_above_hull_meV_per_atom": 18, "magnetic_order": "antiferromagnetic"}, "run_times": {"this_property": ["Our DFT code, r²SCAN single point with Bader charges (8 atoms, 768 k-points, spin-polarised): 46 s on 4 vCPUs (Intel Xeon)."]}}